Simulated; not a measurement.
{"material": "amorphous Ga₀.₆Sr₀.₄O₁.₃ on 4H-SiC", "family": "amorphous insulators on GaN and silicon carbide", "design": {"channel": "4H-SiC", "host": "Ga", "guest": "Sr", "share": 0.4, "nitrogen": 0}, "what": "one periodic stack of amorphous Ga₀.₆Sr₀.₄O₁.₃ and 4H-SiC(0001), with two interfaces", "formula": "Ga28Sr19C120H24O73Si120", "method": "Quenched from the melt with the learned potential PET-MAD, and partly relaxed in r²SCAN with the channel's inner planes held. The barriers use this stack's line-up, HSE06 edges for the channel, and dielectric-dependent PBE0 edges for the vibrating glass. The channel is two mirrored halves, whose backs are capped with hydrogen and face each other across a gap.", "check_against_measurements": {"summary": "Barriers for holes were compared with 18 photoemission values from three groups, mostly of simple oxides on GaN. A change of insulator within one group's values was 0.63 eV off, against 1.03 eV for predicting no change, but among the metal oxides alone it was hardly better than predicting no change. Barriers for electrons failed the same check (1.6 eV off, no better than no change), and oxynitrides, the interface's own dipole and the other properties are unchecked.", "properties": {"barrier for holes": {"bar": "missed, with an error in a change of 0.63 eV, where 0.5 was allowed and predicting no change gives 1.03", "least_change_taken_as_resolved": "0.65 eV"}}, "failed": {"barrier for electrons": "an error in a change of 1.63 eV, against a bar of 0.50 and 1.60 for predicting no change"}}, "known_limit": "Against 12 measured cases on GaN and SiC, ten of this method's conduction edges were within about 0.8 eV, as often high as low. MgO's was about 3 eV too low, and that of an oxide of Al and Ti 1.5 eV too high. So a change in the barrier for electrons between insulators was no better than predicting none.", "caveats": ["By our own rule, a cell is partly crystallised if its cations' strongest Bragg peak is over half a perfect crystal's. Glassy ones have 0.15 to 0.4 of it, and some lie between.", "The hybrid's gaps of these glasses can miss those of real films by about 2 eV either way. Silica's is 9.9 eV against a measured 8.9 (Afanas'ev and Stesmans, 2000), and MgO's barriers on GaN are 2.3 eV for holes and 0.1 for electrons, against a measured 1.2 and 2.8 (Supardan and colleagues, 2019)."], "quench_ps": 13.8, "partly_crystallised": false, "strongest_bragg_peak_of_the_cations": 0.175, "barriers_ev": {"electrons": -0.521, "holes": 2.395}, "r2scan_gap_at_one_k_point_ev": 2.13, "largest_force_left_ev_angstrom": 0.033, "structure_from_learned_potential": {"lattice_angstrom": [[9.228, 5.328, 0.0], [-9.228, 5.328, 0.0], [0.0, 0.0, 47.768]], "sites_fractional": [["Si", 0.0057, 0.5059, 0.5768], ["Si", 0.1633, 0.8383, 0.5732], ["Si", 0.0003, 0.0067, 0.5734], ["Si", 0.1661, 0.3331, 0.5747], ["Si", 0.334, 0.6676, 0.5722], ["Si", 0.3312, 0.163, 0.5736], ["Si", 0.5011, 0.4994, 0.5738], ["Si", 0.6687, 0.8377, 0.5737], ["Si", 0.4963, 0.9986, 0.5717], ["Si", 0.6686, 0.333, 0.5751], ["Si", 0.8389, 0.6754, 0.575], ["Si", 0.8272, 0.1664, 0.5732], ["C", 0.167, 0.6701, 0.5614], ["C", 0.3309, 0.9988, 0.5595], ["C", 0.1681, 0.1692, 0.5602], ["C", 0.3343, 0.5004, 0.5606], ["C", 0.5006, 0.8336, 0.5599], ["C", 0.501, 0.333, 0.5617], ["C", 0.6683, 0.6684, 0.5614], ["C", 0.8325, 0.0029, 0.5603], ["C", 0.6631, 0.1672, 0.5597], ["C", 0.8365, 0.5038, 0.563], ["C", 0.9994, 0.8382, 0.56], ["C", 0.9987, 0.3361, 0.5619], ["Si", 0.1661, 0.6668, 0.5213], ["Si", 0.3325, 0.9997, 0.5205], ["Si", 0.1669, 0.1672, 0.5211], ["Si", 0.3335, 0.4996, 0.5211], ["Si", 0.5003, 0.8332, 0.5206], ["Si", 0.5003, 0.3333, 0.5215], ["Si", 0.6671, 0.6669, 0.5214], ["Si", 0.8332, 0.0004, 0.5209], ["Si", 0.6661, 0.1672, 0.5207], ["Si", 0.8341, 0.5006, 0.5221], ["Si", 0.9997, 0.8341, 0.5209], ["Si", 0.9997, 0.3342, 0.5218], ["C", 0.1667, 0.5, 0.5079], ["C", 0.3333, 0.8333, 0.5079], ["C", 0.1667, 1.0, 0.5079], ["C", 0.3333, 0.3333, 0.5079], ["C", 0.5, 0.6667, 0.5079], ["C", 0.5, 0.1667, 0.5079], ["C", 0.6667, 0.5, 0.5079], ["C", 0.8333, 0.8333, 0.5079], ["C", 0.6667, 1.0, 0.5079], ["C", 0.8333, 0.3333, 0.5079], ["C", 0.0, 0.6667, 0.5079], ["C", 0.0, 0.1667, 0.5079], ["Si", 0.1667, 0.5, 0.4683], ["Si", 0.3333, 0.8333, 0.4683], ["Si", 0.1667, 1.0, 0.4683], ["Si", 0.3333, 0.3333, 0.4683], ["Si", 0.5, 0.6667, 0.4683], ["Si", 0.5, 0.1667, 0.4683], ["Si", 0.6667, 0.5, 0.4683], ["Si", 0.8333, 0.8333, 0.4683], ["Si", 0.6667, 1.0, 0.4683], ["Si", 0.8333, 0.3333, 0.4683], ["Si", 0.0, 0.6667, 0.4683], ["Si", 0.0, 0.1667, 0.4683], ["C", 0.1667, 0.6667, 0.4551], ["C", 0.3333, 0.0, 0.4551], ["C", 0.1667, 0.1667, 0.4551], ["C", 0.3333, 0.5, 0.4551], ["C", 0.5, 0.8333, 0.4551], ["C", 0.5, 0.3333, 0.4551], ["C", 0.6667, 0.6667, 0.4551], ["C", 0.8333, 0.0, 0.4551], ["C", 0.6667, 0.1667, 0.4551], ["C", 0.8333, 0.5, 0.4551], ["C", 0.0, 0.8333, 0.4551], ["C", 0.0, 0.3333, 0.4551], ["Si", 0.1667, 0.6667, 0.4156], ["Si", 0.3333, 0.0, 0.4156], ["Si", 0.1667, 0.1667, 0.4156], ["Si", 0.3333, 0.5, 0.4156], ["Si", 0.5, 0.8333, 0.4156], ["Si", 0.5, 0.3333, 0.4156], ["Si", 0.6667, 0.6667, 0.4156], ["Si", 0.8333, 0.0, 0.4156], ["Si", 0.6667, 0.1667, 0.4156], ["Si", 0.8333, 0.5, 0.4156], ["Si", 0.0, 0.8333, 0.4156], ["Si", 0.0, 0.3333, 0.4156], ["C", 1.0, 0.5, 0.4025], ["C", 0.1667, 0.8333, 0.4025], ["C", 0.0, 0.0, 0.4025], ["C", 0.1667, 0.3333, 0.4025], ["C", 0.3333, 0.6667, 0.4025], ["C", 0.3333, 0.1667, 0.4025], ["C", 0.5, 0.5, 0.4025], ["C", 0.6667, 0.8333, 0.4025], ["C", 0.5, 1.0, 0.4025], ["C", 0.6667, 0.3333, 0.4025], ["C", 0.8333, 0.6667, 0.4025], ["C", 0.8333, 0.1667, 0.4025], ["Si", 1.0, 0.5, 0.3629], ["Si", 0.1667, 0.8333, 0.3629], ["Si", 0.0, 0.0, 0.3629], ["Si", 0.1667, 0.3333, 0.3629], ["Si", 0.3333, 0.6667, 0.3629], ["Si", 0.3333, 0.1667, 0.3629], ["Si", 0.5, 0.5, 0.3629], ["Si", 0.6667, 0.8333, 0.3629], ["Si", 0.5, 1.0, 0.3629], ["Si", 0.6667, 0.3333, 0.3629], ["Si", 0.8333, 0.6667, 0.3629], ["Si", 0.8333, 0.1667, 0.3629], ["C", 0.1667, 0.6667, 0.3497], ["C", 0.3333, 0.0, 0.3497], ["C", 0.1667, 0.1667, 0.3497], ["C", 0.3333, 0.5, 0.3497], ["C", 0.5, 0.8333, 0.3497], ["C", 0.5, 0.3333, 0.3497], ["C", 0.6667, 0.6667, 0.3497], ["C", 0.8333, 0.0, 0.3497], ["C", 0.6667, 0.1667, 0.3497], ["C", 0.8333, 0.5, 0.3497], ["C", 0.0, 0.8333, 0.3497], ["C", 0.0, 0.3333, 0.3497], ["H", 0.1667, 0.6667, 0.3273], ["H", 0.3333, 0.0, 0.3273], ["H", 0.1667, 0.1667, 0.3273], ["H", 0.3333, 0.5, 0.3273], ["H", 0.5, 0.8333, 0.3273], ["H", 0.5, 0.3333, 0.3273], ["H", 0.6667, 0.6667, 0.3273], ["H", 0.8333, 0.0, 0.3273], ["H", 0.6667, 0.1667, 0.3273], ["H", 0.8333, 0.5, 0.3273], ["H", 0.0, 0.8333, 0.3273], ["H", 0.0, 0.3333, 0.3273], ["Si", 0.004, 0.5018, 0.999], ["Si", 0.1798, 0.8385, 0.9987], ["Si", 0.0, 0.9979, 0.9999], ["Si", 0.1669, 0.3299, 1.0], ["Si", 0.338, 0.6739, 0.9993], ["Si", 0.3364, 0.1681, 0.9996], ["Si", 0.5007, 0.5013, 0.0001], ["Si", 0.6684, 0.8388, 0.0016], ["Si", 0.5076, 0.0045, 0.9993], ["Si", 0.6705, 0.3335, 0.9997], ["Si", 0.8326, 0.6669, 0.0014], ["Si", 0.8366, 0.1711, 0.9994], ["C", 0.169, 0.6683, 0.0126], ["C", 0.34, 0.0045, 0.0129], ["C", 0.168, 0.1647, 0.0133], ["C", 0.3335, 0.5013, 0.0121], ["C", 0.5022, 0.8369, 0.0139], ["C", 0.5029, 0.3351, 0.0124], ["C", 0.6664, 0.6685, 0.014], ["C", 0.8371, 0.0041, 0.0131], ["C", 0.6707, 0.1691, 0.0134], ["C", 0.8364, 0.501, 0.0129], ["C", 0.0053, 0.8335, 0.0121], ["C", 0.0034, 0.3358, 0.0129], ["Si", 0.1668, 0.6668, 0.0523], ["Si", 0.3345, 0.0007, 0.0524], ["Si", 0.1668, 0.1661, 0.0527], ["Si", 0.3332, 0.5004, 0.0523], ["Si", 0.5, 0.834, 0.0529], ["Si", 0.5005, 0.3334, 0.0524], ["Si", 0.6662, 0.6667, 0.0531], ["Si", 0.8341, 0.0012, 0.0527], ["Si", 0.6672, 0.1669, 0.0526], ["Si", 0.8341, 0.4999, 0.0526], ["Si", 0.0016, 0.8335, 0.0523], ["Si", 0.0005, 0.3339, 0.0525], ["C", 0.1667, 0.5, 0.0658], ["C", 0.3333, 0.8333, 0.0658], ["C", 0.1667, 1.0, 0.0658], ["C", 0.3333, 0.3333, 0.0658], ["C", 0.5, 0.6667, 0.0658], ["C", 0.5, 0.1667, 0.0658], ["C", 0.6667, 0.5, 0.0658], ["C", 0.8333, 0.8333, 0.0658], ["C", 0.6667, 1.0, 0.0658], ["C", 0.8333, 0.3333, 0.0658], ["C", 0.0, 0.6667, 0.0658], ["C", 0.0, 0.1667, 0.0658], ["Si", 0.1667, 0.5, 0.1054], ["Si", 0.3333, 0.8333, 0.1054], ["Si", 0.1667, 1.0, 0.1054], ["Si", 0.3333, 0.3333, 0.1054], ["Si", 0.5, 0.6667, 0.1054], ["Si", 0.5, 0.1667, 0.1054], ["Si", 0.6667, 0.5, 0.1054], ["Si", 0.8333, 0.8333, 0.1054], ["Si", 0.6667, 1.0, 0.1054], ["Si", 0.8333, 0.3333, 0.1054], ["Si", 0.0, 0.6667, 0.1054], ["Si", 0.0, 0.1667, 0.1054], ["C", 0.1667, 0.6667, 0.1186], ["C", 0.3333, 0.0, 0.1186], ["C", 0.1667, 0.1667, 0.1186], ["C", 0.3333, 0.5, 0.1186], ["C", 0.5, 0.8333, 0.1186], ["C", 0.5, 0.3333, 0.1186], ["C", 0.6667, 0.6667, 0.1186], ["C", 0.8333, 0.0, 0.1186], ["C", 0.6667, 0.1667, 0.1186], ["C", 0.8333, 0.5, 0.1186], ["C", 0.0, 0.8333, 0.1186], ["C", 0.0, 0.3333, 0.1186], ["Si", 0.1667, 0.6667, 0.1581], ["Si", 0.3333, 0.0, 0.1581], ["Si", 0.1667, 0.1667, 0.1581], ["Si", 0.3333, 0.5, 0.1581], ["Si", 0.5, 0.8333, 0.1581], ["Si", 0.5, 0.3333, 0.1581], ["Si", 0.6667, 0.6667, 0.1581], ["Si", 0.8333, 0.0, 0.1581], ["Si", 0.6667, 0.1667, 0.1581], ["Si", 0.8333, 0.5, 0.1581], ["Si", 0.0, 0.8333, 0.1581], ["Si", 0.0, 0.3333, 0.1581], ["C", 1.0, 0.5, 0.1712], ["C", 0.1667, 0.8333, 0.1712], ["C", 0.0, 0.0, 0.1712], ["C", 0.1667, 0.3333, 0.1712], ["C", 0.3333, 0.6667, 0.1712], ["C", 0.3333, 0.1667, 0.1712], ["C", 0.5, 0.5, 0.1712], ["C", 0.6667, 0.8333, 0.1712], ["C", 0.5, 1.0, 0.1712], ["C", 0.6667, 0.3333, 0.1712], ["C", 0.8333, 0.6667, 0.1712], ["C", 0.8333, 0.1667, 0.1712], ["Si", 1.0, 0.5, 0.2108], ["Si", 0.1667, 0.8333, 0.2108], ["Si", 0.0, 0.0, 0.2108], ["Si", 0.1667, 0.3333, 0.2108], ["Si", 0.3333, 0.6667, 0.2108], ["Si", 0.3333, 0.1667, 0.2108], ["Si", 0.5, 0.5, 0.2108], ["Si", 0.6667, 0.8333, 0.2108], ["Si", 0.5, 1.0, 0.2108], ["Si", 0.6667, 0.3333, 0.2108], ["Si", 0.8333, 0.6667, 0.2108], ["Si", 0.8333, 0.1667, 0.2108], ["C", 0.1667, 0.6667, 0.224], ["C", 0.3333, 0.0, 0.224], ["C", 0.1667, 0.1667, 0.224], ["C", 0.3333, 0.5, 0.224], ["C", 0.5, 0.8333, 0.224], ["C", 0.5, 0.3333, 0.224], ["C", 0.6667, 0.6667, 0.224], ["C", 0.8333, 0.0, 0.224], ["C", 0.6667, 0.1667, 0.224], ["C", 0.8333, 0.5, 0.224], ["C", 0.0, 0.8333, 0.224], ["C", 0.0, 0.3333, 0.224], ["H", 0.1667, 0.6667, 0.2464], ["H", 0.3333, 0.0, 0.2464], ["H", 0.1667, 0.1667, 0.2464], ["H", 0.3333, 0.5, 0.2464], ["H", 0.5, 0.8333, 0.2464], ["H", 0.5, 0.3333, 0.2464], ["H", 0.6667, 0.6667, 0.2464], ["H", 0.8333, 0.0, 0.2464], ["H", 0.6667, 0.1667, 0.2464], ["H", 0.8333, 0.5, 0.2464], ["H", 0.0, 0.8333, 0.2464], ["H", 0.0, 0.3333, 0.2464], ["O", 0.319, 0.0745, 0.796], ["Ga", 0.1958, 0.6405, 0.6347], ["Ga", 0.3587, 0.2961, 0.7185], ["Sr", 0.7646, 0.8801, 0.8326], ["Ga", 0.6391, 0.1405, 0.6272], ["O", 0.4862, 0.9952, 0.6062], ["O", 0.099, 0.2354, 0.6789], ["O", 0.9119, 0.9763, 0.8743], ["Sr", 0.1345, 0.9816, 0.7601], ["O", 0.2439, 0.0802, 0.8606], ["O", 0.1662, 0.331, 0.6081], ["Ga", 0.6697, 0.0651, 0.6988], ["O", 0.3036, 0.438, 0.7194], ["O", 0.1122, 0.5115, 0.8908], ["Sr", 0.2516, 0.8734, 0.6959], ["Ga", 0.9177, 0.4431, 0.8918], ["Ga", 0.7938, 0.2812, 0.7554], ["O", 0.7847, 0.1544, 0.7289], ["O", 0.8386, 0.1826, 0.9653], ["Sr", 0.5208, 0.3369, 0.9288], ["O", 0.2944, 0.8206, 0.65], ["O", 0.6734, 0.8417, 0.9674], ["O", 0.7563, 0.3483, 0.6784], ["O", 0.5452, 0.2914, 0.8778], ["O", 0.2083, 0.5066, 0.658], ["Ga", 0.5024, 0.6686, 0.6225], ["O", 0.029, 0.5224, 0.6118], ["O", 0.3446, 0.6931, 0.9655], ["O", 0.8623, 0.2604, 0.9099], ["O", 0.0683, 0.5075, 0.7088], ["O", 0.8402, 0.7035, 0.8256], ["Sr", 0.7839, 0.9391, 0.7476], ["O", 0.49, 0.1419, 0.6494], ["Ga", 0.0831, 0.5943, 0.7444], ["O", 0.6499, 0.2511, 0.7805], ["O", 0.693, 0.731, 0.9162], ["O", 0.6771, 0.3299, 0.9655], ["O", 0.4752, 0.3542, 0.6865], ["Sr", 0.4147, 0.3958, 0.8536], ["Sr", 0.5523, 0.6276, 0.7094], ["Ga", 0.8338, 0.3383, 0.9452], ["O", 0.8164, 0.4801, 0.9186], ["Sr", 0.7291, 0.5231, 0.6441], ["Ga", 0.4218, 0.099, 0.8804], ["Ga", 0.1631, 0.1496, 0.9492], ["O", 0.9597, 0.9286, 0.7133], ["Sr", 0.3109, 0.2961, 0.6412], ["O", 0.8456, 0.1462, 0.8329], ["O", 0.1255, 0.1348, 0.9121], ["Sr", 0.9758, 0.2899, 0.6406], ["O", 0.8152, 0.6667, 0.9672], ["O", 0.1631, 0.3103, 0.9657], ["Sr", 0.258, 0.7626, 0.8762], ["Sr", 0.7462, 0.566, 0.7786], ["O", 0.6578, 0.833, 0.6081], ["O", 0.6178, 0.6895, 0.7602], ["O", 0.7558, 0.5957, 0.7061], ["Ga", 0.8789, 0.5053, 0.7014], ["O", 0.503, 0.5035, 0.6091], ["O", 0.1545, 0.85, 0.6078], ["O", 0.5545, 0.6867, 0.6584], ["O", 0.8702, 0.4725, 0.7423], ["Ga", 0.0684, 0.4547, 0.7962], ["Sr", 0.6949, 0.2627, 0.8331], ["Ga", 0.8963, 0.7667, 0.6916], ["Ga", 0.4758, 0.2476, 0.7845], ["O", 0.8774, 0.4918, 0.8574], ["O", 0.9425, 0.2832, 0.7762], ["O", 0.1978, 0.5699, 0.7696], ["O", 0.4304, 0.3212, 0.7537], ["O", 0.5197, 0.0072, 0.9653], ["O", 0.2085, 0.8478, 0.9647], ["Sr", 0.7823, 0.6465, 0.877], ["Ga", 0.1703, 0.4278, 0.6937], ["O", 0.3399, 0.6648, 0.6073], ["O", 0.3318, 0.1742, 0.9649], ["O", 0.6628, 0.8876, 0.7003], ["O", 0.8005, 0.1561, 0.6069], ["O", 0.424, 0.7645, 0.9125], ["Sr", 0.0229, 0.2428, 0.871], ["Ga", 0.0931, 0.0666, 0.6886], ["O", 0.2403, 0.1034, 0.7139], ["O", 0.9828, 0.6695, 0.6759], ["O", 0.7133, 0.0657, 0.6586], ["O", 0.5076, 0.0779, 0.7054], ["Ga", 0.3856, 0.8716, 0.942], ["O", 0.5071, 0.5094, 0.9653], ["Ga", 0.0802, 0.9829, 0.885], ["O", 0.9411, 0.5173, 0.802], ["Ga", 0.7012, 0.8805, 0.6615], ["O", 0.1422, 0.3537, 0.817], ["O", 0.0001, 0.9967, 0.9651], ["O", 0.3269, 0.143, 0.6074], ["Ga", 0.999, 0.8761, 0.6293], ["O", 0.6747, 0.3236, 0.6096], ["Ga", 0.9731, 0.6471, 0.83], ["Sr", 0.2366, 0.5007, 0.9324], ["Sr", 0.385, 0.5051, 0.7759], ["O", 0.4087, 0.4714, 0.9034], ["O", 0.3617, 0.9852, 0.9117], ["Ga", 0.2843, 0.984, 0.8297], ["O", 0.5237, 0.3991, 0.8089], ["O", 0.0435, 0.7984, 0.8901], ["O", 0.1651, 0.7871, 0.8305], ["O", 0.8585, 0.6986, 0.6093], ["Ga", 0.5141, 0.6687, 0.8967], ["Ga", 0.5543, 0.2357, 0.6834], ["Ga", 0.3244, 0.9858, 0.6295], ["O", 0.9962, 0.0132, 0.6073], ["Ga", 0.9704, 0.1757, 0.8039], ["O", 0.5649, 0.6767, 0.8598], ["Ga", 0.6613, 0.6787, 0.9525], ["Sr", 0.8153, 0.0113, 0.9282], ["O", 0.8572, 0.8456, 0.6588], ["Sr", 0.0049, 0.7143, 0.9369], ["O", 0.1195, 0.7753, 0.7394], ["O", 0.4503, 0.0126, 0.8487], ["O", 0.95, 0.0121, 0.7883], ["O", 0.1502, 0.9943, 0.657], ["O", 0.9997, 0.4954, 0.9641]]}, "structure_after_r2scan": {"lattice_angstrom": [[9.228, 5.328, 0.0], [-9.228, 5.328, 0.0], [0.0, 0.0, 47.768]], "sites_fractional": [["Si", 0.0037, 0.503, 0.5766], ["Si", 0.1614, 0.8355, 0.573], ["Si", 0.9988, 0.0041, 0.5736], ["Si", 0.1644, 0.3307, 0.5747], ["Si", 0.3318, 0.6651, 0.5721], ["Si", 0.3295, 0.1604, 0.5736], ["Si", 0.4989, 0.4961, 0.5735], ["Si", 0.6666, 0.8346, 0.5739], ["Si", 0.4948, 0.996, 0.5714], ["Si", 0.6667, 0.3304, 0.575], ["Si", 0.8369, 0.6724, 0.5749], ["Si", 0.8254, 0.1636, 0.5731], ["C", 0.1655, 0.668, 0.5614], ["C", 0.3296, 0.9965, 0.5594], ["C", 0.1666, 0.167, 0.5604], ["C", 0.3325, 0.4983, 0.5606], ["C", 0.499, 0.8313, 0.5599], ["C", 0.4993, 0.3304, 0.5616], ["C", 0.6665, 0.6659, 0.5614], ["C", 0.8311, 0.0003, 0.5605], ["C", 0.6618, 0.1649, 0.5597], ["C", 0.8346, 0.5014, 0.563], ["C", 0.9978, 0.8359, 0.56], ["C", 0.997, 0.3334, 0.562], ["Si", 0.166, 0.6666, 0.5212], ["Si", 0.3322, 0.9992, 0.5205], ["Si", 0.1666, 0.1667, 0.5211], ["Si", 0.3332, 0.4992, 0.5211], ["Si", 0.5001, 0.8328, 0.5206], ["Si", 0.4999, 0.3327, 0.5214], ["Si", 0.6669, 0.6665, 0.5214], ["Si", 0.8329, 0.9998, 0.521], ["Si", 0.6658, 0.1667, 0.5207], ["Si", 0.8338, 0.5001, 0.5221], ["Si", 0.9995, 0.8339, 0.5209], ["Si", 0.9993, 0.3336, 0.5218], ["C", 0.1667, 0.5, 0.5079], ["C", 0.3333, 0.8333, 0.5079], ["C", 0.1667, 1.0, 0.5079], ["C", 0.3333, 0.3333, 0.5079], ["C", 0.5, 0.6667, 0.5079], ["C", 0.5, 0.1667, 0.5079], ["C", 0.6667, 0.5, 0.5079], ["C", 0.8333, 0.8333, 0.5079], ["C", 0.6667, 1.0, 0.5079], ["C", 0.8333, 0.3333, 0.5079], ["C", 0.0, 0.6667, 0.5079], ["C", 0.0, 0.1667, 0.5079], ["Si", 0.1667, 0.5, 0.4683], ["Si", 0.3333, 0.8333, 0.4683], ["Si", 0.1667, 1.0, 0.4683], ["Si", 0.3333, 0.3333, 0.4683], ["Si", 0.5, 0.6667, 0.4683], ["Si", 0.5, 0.1667, 0.4683], ["Si", 0.6667, 0.5, 0.4683], ["Si", 0.8333, 0.8333, 0.4683], ["Si", 0.6667, 1.0, 0.4683], ["Si", 0.8333, 0.3333, 0.4683], ["Si", 0.0, 0.6667, 0.4683], ["Si", 0.0, 0.1667, 0.4683], ["C", 0.1667, 0.6667, 0.4551], ["C", 0.3333, 0.0, 0.4551], ["C", 0.1667, 0.1667, 0.4551], ["C", 0.3333, 0.5, 0.4551], ["C", 0.5, 0.8333, 0.4551], ["C", 0.5, 0.3333, 0.4551], ["C", 0.6667, 0.6667, 0.4551], ["C", 0.8333, 0.0, 0.4551], ["C", 0.6667, 0.1667, 0.4551], ["C", 0.8333, 0.5, 0.4551], ["C", 0.0, 0.8333, 0.4551], ["C", 0.0, 0.3333, 0.4551], ["Si", 0.1667, 0.6667, 0.4156], ["Si", 0.3333, 0.0, 0.4156], ["Si", 0.1667, 0.1667, 0.4156], ["Si", 0.3333, 0.5, 0.4156], ["Si", 0.5, 0.8333, 0.4156], ["Si", 0.5, 0.3333, 0.4156], ["Si", 0.6667, 0.6667, 0.4156], ["Si", 0.8333, 0.0, 0.4156], ["Si", 0.6667, 0.1667, 0.4156], ["Si", 0.8333, 0.5, 0.4156], ["Si", 0.0, 0.8333, 0.4156], ["Si", 0.0, 0.3333, 0.4156], ["C", 1.0, 0.5, 0.4025], ["C", 0.1667, 0.8333, 0.4025], ["C", 0.0, 0.0, 0.4025], ["C", 0.1667, 0.3333, 0.4025], ["C", 0.3333, 0.6667, 0.4025], ["C", 0.3333, 0.1667, 0.4025], ["C", 0.5, 0.5, 0.4025], ["C", 0.6667, 0.8333, 0.4025], ["C", 0.5, 1.0, 0.4025], ["C", 0.6667, 0.3333, 0.4025], ["C", 0.8333, 0.6667, 0.4025], ["C", 0.8333, 0.1667, 0.4025], ["Si", 1.0, 0.5, 0.3629], ["Si", 0.1667, 0.8333, 0.3629], ["Si", 0.0, 0.0, 0.3629], ["Si", 0.1667, 0.3333, 0.3629], ["Si", 0.3333, 0.6667, 0.3629], ["Si", 0.3333, 0.1667, 0.3629], ["Si", 0.5, 0.5, 0.3629], ["Si", 0.6667, 0.8333, 0.3629], ["Si", 0.5, 1.0, 0.3629], ["Si", 0.6667, 0.3333, 0.3629], ["Si", 0.8333, 0.6667, 0.3629], ["Si", 0.8333, 0.1667, 0.3629], ["C", 0.1667, 0.6667, 0.3497], ["C", 0.3333, 0.0, 0.3497], ["C", 0.1667, 0.1667, 0.3497], ["C", 0.3333, 0.5, 0.3497], ["C", 0.5, 0.8333, 0.3497], ["C", 0.5, 0.3333, 0.3497], ["C", 0.6667, 0.6667, 0.3497], ["C", 0.8333, 0.0, 0.3497], ["C", 0.6667, 0.1667, 0.3497], ["C", 0.8333, 0.5, 0.3497], ["C", 0.0, 0.8333, 0.3497], ["C", 0.0, 0.3333, 0.3497], ["H", 0.1667, 0.6667, 0.3273], ["H", 0.3333, 0.0, 0.3273], ["H", 0.1667, 0.1667, 0.3273], ["H", 0.3333, 0.5, 0.3273], ["H", 0.5, 0.8333, 0.3273], ["H", 0.5, 0.3333, 0.3273], ["H", 0.6667, 0.6667, 0.3273], ["H", 0.8333, 0.0, 0.3273], ["H", 0.6667, 0.1667, 0.3273], ["H", 0.8333, 0.5, 0.3273], ["H", 0.0, 0.8333, 0.3273], ["H", 0.0, 0.3333, 0.3273], ["Si", 0.0024, 0.5001, 0.9992], ["Si", 0.1775, 0.8364, 0.9989], ["Si", 0.9978, 0.9958, 0.0], ["Si", 0.165, 0.328, 1.0], ["Si", 0.3359, 0.6714, 0.9994], ["Si", 0.3343, 0.1661, 0.9996], ["Si", 0.4988, 0.4991, 0.0002], ["Si", 0.6665, 0.8368, 0.0017], ["Si", 0.5054, 0.0025, 0.9992], ["Si", 0.6688, 0.332, 0.9998], ["Si", 0.8307, 0.6651, 0.0013], ["Si", 0.8348, 0.1695, 0.9996], ["C", 0.1676, 0.6666, 0.0127], ["C", 0.3382, 0.0029, 0.0128], ["C", 0.1662, 0.1631, 0.0132], ["C", 0.3319, 0.4994, 0.012], ["C", 0.5005, 0.8351, 0.0137], ["C", 0.5011, 0.3332, 0.0123], ["C", 0.6649, 0.6669, 0.0139], ["C", 0.8352, 0.0023, 0.0131], ["C", 0.6688, 0.1673, 0.0134], ["C", 0.835, 0.4997, 0.0128], ["C", 0.0034, 0.8317, 0.012], ["C", 0.0021, 0.3342, 0.0128], ["Si", 0.1664, 0.6664, 0.0523], ["Si", 0.3343, 0.0005, 0.0524], ["Si", 0.1664, 0.1657, 0.0526], ["Si", 0.3327, 0.5001, 0.0522], ["Si", 0.4997, 0.8337, 0.0528], ["Si", 0.5001, 0.333, 0.0524], ["Si", 0.6658, 0.6664, 0.0531], ["Si", 0.8338, 0.0009, 0.0527], ["Si", 0.6667, 0.1664, 0.0526], ["Si", 0.8339, 0.4997, 0.0525], ["Si", 0.0013, 0.833, 0.0523], ["Si", 0.0004, 0.3336, 0.0525], ["C", 0.1667, 0.5, 0.0658], ["C", 0.3333, 0.8333, 0.0658], ["C", 0.1667, 1.0, 0.0658], ["C", 0.3333, 0.3333, 0.0658], ["C", 0.5, 0.6667, 0.0658], ["C", 0.5, 0.1667, 0.0658], ["C", 0.6667, 0.5, 0.0658], ["C", 0.8333, 0.8333, 0.0658], ["C", 0.6667, 1.0, 0.0658], ["C", 0.8333, 0.3333, 0.0658], ["C", 0.0, 0.6667, 0.0658], ["C", 0.0, 0.1667, 0.0658], ["Si", 0.1667, 0.5, 0.1054], ["Si", 0.3333, 0.8333, 0.1054], ["Si", 0.1667, 1.0, 0.1054], ["Si", 0.3333, 0.3333, 0.1054], ["Si", 0.5, 0.6667, 0.1054], ["Si", 0.5, 0.1667, 0.1054], ["Si", 0.6667, 0.5, 0.1054], ["Si", 0.8333, 0.8333, 0.1054], ["Si", 0.6667, 1.0, 0.1054], ["Si", 0.8333, 0.3333, 0.1054], ["Si", 0.0, 0.6667, 0.1054], ["Si", 0.0, 0.1667, 0.1054], ["C", 0.1667, 0.6667, 0.1186], ["C", 0.3333, 0.0, 0.1186], ["C", 0.1667, 0.1667, 0.1186], ["C", 0.3333, 0.5, 0.1186], ["C", 0.5, 0.8333, 0.1186], ["C", 0.5, 0.3333, 0.1186], ["C", 0.6667, 0.6667, 0.1186], ["C", 0.8333, 0.0, 0.1186], ["C", 0.6667, 0.1667, 0.1186], ["C", 0.8333, 0.5, 0.1186], ["C", 0.0, 0.8333, 0.1186], ["C", 0.0, 0.3333, 0.1186], ["Si", 0.1667, 0.6667, 0.1581], ["Si", 0.3333, 0.0, 0.1581], ["Si", 0.1667, 0.1667, 0.1581], ["Si", 0.3333, 0.5, 0.1581], ["Si", 0.5, 0.8333, 0.1581], ["Si", 0.5, 0.3333, 0.1581], ["Si", 0.6667, 0.6667, 0.1581], ["Si", 0.8333, 0.0, 0.1581], ["Si", 0.6667, 0.1667, 0.1581], ["Si", 0.8333, 0.5, 0.1581], ["Si", 0.0, 0.8333, 0.1581], ["Si", 0.0, 0.3333, 0.1581], ["C", 1.0, 0.5, 0.1712], ["C", 0.1667, 0.8333, 0.1712], ["C", 0.0, 0.0, 0.1712], ["C", 0.1667, 0.3333, 0.1712], ["C", 0.3333, 0.6667, 0.1712], ["C", 0.3333, 0.1667, 0.1712], ["C", 0.5, 0.5, 0.1712], ["C", 0.6667, 0.8333, 0.1712], ["C", 0.5, 1.0, 0.1712], ["C", 0.6667, 0.3333, 0.1712], ["C", 0.8333, 0.6667, 0.1712], ["C", 0.8333, 0.1667, 0.1712], ["Si", 1.0, 0.5, 0.2108], ["Si", 0.1667, 0.8333, 0.2108], ["Si", 0.0, 0.0, 0.2108], ["Si", 0.1667, 0.3333, 0.2108], ["Si", 0.3333, 0.6667, 0.2108], ["Si", 0.3333, 0.1667, 0.2108], ["Si", 0.5, 0.5, 0.2108], ["Si", 0.6667, 0.8333, 0.2108], ["Si", 0.5, 1.0, 0.2108], ["Si", 0.6667, 0.3333, 0.2108], ["Si", 0.8333, 0.6667, 0.2108], ["Si", 0.8333, 0.1667, 0.2108], ["C", 0.1667, 0.6667, 0.224], ["C", 0.3333, 0.0, 0.224], ["C", 0.1667, 0.1667, 0.224], ["C", 0.3333, 0.5, 0.224], ["C", 0.5, 0.8333, 0.224], ["C", 0.5, 0.3333, 0.224], ["C", 0.6667, 0.6667, 0.224], ["C", 0.8333, 0.0, 0.224], ["C", 0.6667, 0.1667, 0.224], ["C", 0.8333, 0.5, 0.224], ["C", 0.0, 0.8333, 0.224], ["C", 0.0, 0.3333, 0.224], ["H", 0.1667, 0.6667, 0.2464], ["H", 0.3333, 0.0, 0.2464], ["H", 0.1667, 0.1667, 0.2464], ["H", 0.3333, 0.5, 0.2464], ["H", 0.5, 0.8333, 0.2464], ["H", 0.5, 0.3333, 0.2464], ["H", 0.6667, 0.6667, 0.2464], ["H", 0.8333, 0.0, 0.2464], ["H", 0.6667, 0.1667, 0.2464], ["H", 0.8333, 0.5, 0.2464], ["H", 0.0, 0.8333, 0.2464], ["H", 0.0, 0.3333, 0.2464], ["O", 0.301, 0.0627, 0.7955], ["Ga", 0.1918, 0.6347, 0.6347], ["Ga", 0.347, 0.2835, 0.7191], ["Sr", 0.7493, 0.8651, 0.8329], ["Ga", 0.6358, 0.1364, 0.6268], ["O", 0.484, 0.9898, 0.6061], ["O", 0.0868, 0.2246, 0.679], ["O", 0.9023, 0.9668, 0.8737], ["Sr", 0.111, 0.9578, 0.7607], ["O", 0.2329, 0.0725, 0.8606], ["O", 0.164, 0.3287, 0.6082], ["Ga", 0.6549, 0.0515, 0.6979], ["O", 0.289, 0.4236, 0.7201], ["O", 0.107, 0.5028, 0.8897], ["Sr", 0.2377, 0.864, 0.6954], ["Ga", 0.9132, 0.4375, 0.8918], ["Ga", 0.7752, 0.2666, 0.755], ["O", 0.7661, 0.1401, 0.7285], ["O", 0.8366, 0.1808, 0.9654], ["Sr", 0.5163, 0.3316, 0.9297], ["O", 0.2897, 0.815, 0.65], ["O", 0.6701, 0.838, 0.9673], ["O", 0.744, 0.3397, 0.6775], ["O", 0.5359, 0.2813, 0.8783], ["O", 0.1989, 0.5012, 0.659], ["Ga", 0.497, 0.6605, 0.6218], ["O", 0.0261, 0.5179, 0.6117], ["O", 0.3407, 0.6884, 0.9654], ["O", 0.857, 0.2559, 0.9099], ["O", 0.0485, 0.4868, 0.709], ["O", 0.8247, 0.688, 0.8253], ["Sr", 0.7661, 0.9258, 0.7474], ["O", 0.4841, 0.1348, 0.6489], ["Ga", 0.0645, 0.5769, 0.744], ["O", 0.6328, 0.2341, 0.7805], ["O", 0.6856, 0.7239, 0.9162], ["O", 0.6749, 0.3283, 0.9656], ["O", 0.4588, 0.3391, 0.6866], ["Sr", 0.4048, 0.3858, 0.8546], ["Sr", 0.5368, 0.6135, 0.7086], ["Ga", 0.8314, 0.336, 0.9457], ["O", 0.8146, 0.4779, 0.9185], ["Sr", 0.7166, 0.5158, 0.643], ["Ga", 0.4098, 0.0893, 0.8806], ["Ga", 0.1586, 0.1452, 0.9495], ["O", 0.9434, 0.9151, 0.7135], ["Sr", 0.2996, 0.2831, 0.6411], ["O", 0.8279, 0.1324, 0.8326], ["O", 0.116, 0.125, 0.9122], ["Sr", 0.9717, 0.2862, 0.64], ["O", 0.8123, 0.6641, 0.9671], ["O", 0.1596, 0.3065, 0.9655], ["Sr", 0.2502, 0.7548, 0.876], ["Sr", 0.7258, 0.5494, 0.7785], ["O", 0.6532, 0.8268, 0.6084], ["O", 0.6012, 0.6765, 0.7598], ["O", 0.7402, 0.5832, 0.7047], ["Ga", 0.8643, 0.4935, 0.701], ["O", 0.4993, 0.4967, 0.6089], ["O", 0.1518, 0.8466, 0.6078], ["O", 0.5451, 0.6765, 0.6579], ["O", 0.8507, 0.4582, 0.742], ["Ga", 0.0501, 0.4381, 0.7957], ["Sr", 0.6806, 0.2521, 0.8333], ["Ga", 0.8831, 0.7554, 0.6911], ["Ga", 0.46, 0.2337, 0.7843], ["O", 0.8682, 0.4817, 0.8573], ["O", 0.9231, 0.2667, 0.7758], ["O", 0.1799, 0.5535, 0.7692], ["O", 0.4319, 0.3205, 0.7533], ["O", 0.516, 0.0043, 0.9651], ["O", 0.2047, 0.8442, 0.9647], ["Sr", 0.7741, 0.6368, 0.8777], ["Ga", 0.1566, 0.4143, 0.6941], ["O", 0.336, 0.6607, 0.6073], ["O", 0.328, 0.1708, 0.9648], ["O", 0.6491, 0.8747, 0.6997], ["O", 0.7971, 0.1513, 0.6069], ["O", 0.4156, 0.757, 0.9123], ["Sr", 0.0084, 0.2307, 0.8705], ["Ga", 0.0794, 0.0558, 0.6894], ["O", 0.2224, 0.0918, 0.7158], ["O", 0.9748, 0.6607, 0.6768], ["O", 0.7042, 0.056, 0.6584], ["O", 0.4944, 0.0673, 0.7048], ["Ga", 0.3794, 0.8645, 0.9428], ["O", 0.5039, 0.5056, 0.9653], ["Ga", 0.0696, 0.9742, 0.8852], ["O", 0.9257, 0.5041, 0.8016], ["Ga", 0.6916, 0.8706, 0.6608], ["O", 0.1235, 0.3383, 0.8165], ["O", 0.996, 0.9928, 0.9651], ["O", 0.3244, 0.1381, 0.6074], ["Ga", 0.9938, 0.87, 0.6292], ["O", 0.6719, 0.3192, 0.6095], ["Ga", 0.9599, 0.6346, 0.8297], ["Sr", 0.2286, 0.4949, 0.9326], ["Sr", 0.3696, 0.4927, 0.7757], ["O", 0.4023, 0.4633, 0.9039], ["O", 0.3519, 0.9735, 0.9115], ["Ga", 0.27, 0.9749, 0.8296], ["O", 0.5075, 0.3826, 0.8092], ["O", 0.0348, 0.7905, 0.8899], ["O", 0.1509, 0.7777, 0.8301], ["O", 0.8553, 0.6935, 0.6093], ["Ga", 0.5063, 0.661, 0.8973], ["Ga", 0.5436, 0.2263, 0.683], ["Ga", 0.3239, 0.9791, 0.6285], ["O", 0.9948, 0.0096, 0.6076], ["Ga", 0.9522, 0.1601, 0.8037], ["O", 0.5547, 0.6655, 0.8603], ["Ga", 0.6575, 0.6748, 0.9528], ["Sr", 0.8099, 0.0073, 0.9294], ["O", 0.847, 0.835, 0.6583], ["Sr", 0.0018, 0.7124, 0.9373], ["O", 0.1032, 0.7582, 0.7389], ["O", 0.4369, 0.0044, 0.8483], ["O", 0.9314, 0.9963, 0.7883], ["O", 0.1384, 0.9852, 0.6583], ["O", 0.998, 0.4937, 0.9641]]}, "definitions": "The barrier for holes is the channel's valence edge less the insulator's, and that for electrons is the insulator's conduction edge less the channel's. By our own rule, the glass's valence edge passes over one filled level for every 20 anions, which in oxides usually puts it 0.2 to 0.7 eV under the highest, and with nitrogen can put it further. Its conduction edge passes over up to as many empty levels that are spread over fewer than ten atoms.", "run_times": ["r²SCAN and HSE06 on the channel's crystal (8 atoms): 8 s on 16 vCPUs (Intel Xeon).", "melt, quench and vibrations of the glass with PET-MAD, 6 runs (115 atoms): 1,985 to 2,246 s each on 4 vCPUs (AMD EPYC).", "r²SCAN relaxation of the glass in the DFT code, 6 runs (115 atoms): 296 to 980 s each on 16 vCPUs (AMD EPYC, Intel Xeon).", "levels of the glass in the DFT code, once with HSE06 and twice with dielectric-dependent PBE0, 6 runs (115 atoms): 406 to 691 s each on 16 vCPUs (AMD EPYC, Intel Xeon).", "melt and quench of the insulator on the channel with PET-MAD, 10 runs (288 atoms): 1,038 to 6,557 s each on 16 vCPUs (AMD EPYC).", "r²SCAN relaxation of the stack in the DFT code, 10 runs (384 atoms): 240 to 430 s each on 16 vCPUs (AMD EPYC)."]}